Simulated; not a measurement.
{"material": "amorphous Sb₅₇S₄₃", "family": "infrared chalcogenide glasses", "design": {"base": "Sb", "second": "S", "second_percent": 43, "third": null, "third_percent": 0, "fourth": null, "fourth_percent": 0}, "nominal_atomic_percent": {"S": 43.0, "Sb": 57.0}, "method": "One cell of this glass, which learned potentials quenched from the melt and DFT then relaxed. One cell's values scatter about the glass's. The melts were cooled under a load, which was chosen to bring six trial glasses near their measured densities. So fast a quench leaves more disorder than a real glass has, and the composition may really crystallise or unmix. VASP then calculated the cells in r²SCAN+rVV10 at one k-point, without spin. A cell counts as relaxed if no force is over 0.15 eV/Å. A learned potential proposes how the ions follow a strain or a field, and directions in which it slides are pinned. That can leave one cell's modulus a fifth too high. The moduli are Voigt's averages, an upper bound. Neighbours are counted within 0.4 Å of the sum of their covalent radii but not across four-membered rings, and their means are over the atoms. The mean bond length averages each kind of bond's median. The formation energy is from the elements' crystals and molecules, whose runs had their own cutoff and k-meshes, with no correction. The electrons' responses are plain r²SCAN's. The spectrum is of independent electrons on a finer mesh, with the empty bands raised by HSE06's shift. Tauc's line is fitted where α is 100,000 to 400,000 per cm. The index is at 1550 nm, from that spectrum alone. The index leaves out the defects' absorption, below the Tauc gap or under 0.25 eV in r²SCAN. A nearly gapless cell's index can be a fifth from the others'.", "check_against_measurements": {"summary": "Against measurements on chalcogenide films and glasses, this method's mean error, and its root-mean-square error in a change, were: density 3% low and 4% (32 cases, and 1 with no value); Young's modulus 14% low and 20% (32 cases); index 7% high and 11% (18 cases); dielectric constant κ 4% high and 24% (8 cases, and 2 with no value); Tauc gap 22% low and 29% (27 cases). Over amorphous materials of all sorts, they were 1% high and 2% for 50 bond lengths, and 1% high and 13% for 53 coordination numbers. Between like materials the Tauc gap did no better than predicting no change. There were too few cases to judge dielectric constant κ. No formation energy or thermal conductivity was compared.", "properties": {"density": {"bar": "met", "least_change_taken_as_resolved": "10%"}, "Young's modulus": {"bar": "missed, with an error in a change of 20%, against a bar of 13% and 44% for predicting no change", "least_change_taken_as_resolved": "22%"}, "refractive index": {"bar": "missed, with an error in a change of 11%, against a bar of 3.5% and 22% for predicting no change", "least_change_taken_as_resolved": "13%"}, "mean bond length": {"bar": "missed, with an error in a change of 2.7% among films, against a bar of 2% and 22% for predicting no change", "least_change_taken_as_resolved": "4%"}, "mean coordination number": {"bar": "missed, with an error in a change of 13% (15% among films), against a bar of 10% and 69% for predicting no change", "least_change_taken_as_resolved": "17%"}}, "failed": {"Tauc gap, between like materials": "an error in a change of 29%, against a bar of 9% and 24% for predicting no change"}}, "atoms_in_the_cell": {"S": 44, "Sb": 58}, "density_g_per_cm3": 4.806, "youngs_modulus_gpa": 22.622, "mean_coordination": 2.627, "mean_bond_length_angstrom": 2.644, "formation_energy_ev_per_atom": -0.093, "static_dielectric_constant": 28.506, "refractive_index": 3.979, "tauc_gap_ev": 0.765, "bulk_modulus_gpa": 18.617, "shear_modulus_gpa": 8.718, "electronic_dielectric_constant": 14.487, "hse06_gap_between_levels_at_gamma_ev": 0.751, "failures": [], "structure_from_the_learned_potential": {"cubic_cell_side_angstrom": 14.176, "positions_angstrom": {"S": [[13.63, 11.294, 3.28], [11.829, 9.102, 0.4], [5.541, 11.814, 7.493], [2.297, 1.407, 2.943], [13.348, 3.988, 4.017], [13.509, 12.29, 14.052], [11.324, 8.609, 5.776], [0.673, 8.999, 12.243], [13.829, 7.734, 3.213], [6.273, 10.187, 4.51], [12.577, 11.75, 9.884], [9.58, 11.464, 3.83], [2.841, 7.228, 0.654], [6.897, 13.469, 10.5], [2.246, 5.335, 11.693], [0.71, 4.59, 1.023], [10.06, 0.252, 9.759], [3.068, 13.376, 11.999], [6.281, 7.599, 13.652], [10.938, 8.46, 10.956], [8.423, 8.395, 8.023], [11.923, 6.14, 8.48], [3.213, 2.421, 13.572], [9.771, 6.358, 13.821], [3.907, 4.182, 4.815], [10.282, 6.661, 3.006], [12.885, 5.631, 12.408], [4.489, 13.422, 1.029], [11.436, 3.42, 0.979], [7.021, 10.138, 10.956], [2.702, 9.634, 3.189], [0.85, 0.057, 7.73], [7.987, 3.219, 3.206], [12.26, 0.777, 12.627], [6.835, 10.997, 0.965], [9.867, 11.792, 12.566], [6.622, 1.961, 0.01], [5.92, 1.484, 5.672], [3.429, 10.213, 10.104], [7.648, 4.356, 11.808], [9.382, 0.155, 1.408], [6.506, 6.57, 3.014], [3.607, 10.289, 13.75], [10.967, 0.813, 4.508]], "Sb": [[8.217, 9.049, 0.129], [0.809, 10.259, 6.656], [2.422, 0.133, 0.015], [5.365, 12.049, 13.305], [2.866, 6.363, 4.268], [6.332, 1.509, 2.579], [11.885, 2.695, 7.367], [8.333, 4.043, 0.0], [7.858, 1.13, 7.099], [7.905, 6.891, 9.972], [0.712, 12.392, 11.271], [0.527, 6.346, 6.003], [3.899, 3.271, 2.523], [8.025, 6.735, 6.24], [3.584, 1.097, 6.638], [10.184, 1.788, 11.73], [10.053, 11.956, 1.439], [12.597, 13.176, 2.006], [5.94, 5.518, 0.826], [4.522, 2.566, 9.964], [9.485, 2.722, 5.159], [13.029, 8.039, 9.63], [12.087, 10.529, 12.538], [10.835, 6.205, 5.549], [14.161, 2.318, 5.71], [5.179, 4.554, 7.924], [0.148, 8.349, 0.652], [7.345, 12.414, 4.254], [8.49, 12.506, 6.933], [2.831, 7.896, 12.39], [8.279, 8.224, 3.022], [4.521, 8.955, 1.461], [8.091, 4.609, 8.213], [4.357, 13.52, 8.809], [1.487, 4.121, 7.499], [7.29, 1.731, 9.965], [1.966, 7.797, 8.067], [12.341, 0.089, 8.561], [8.212, 0.119, 13.427], [11.804, 8.939, 3.319], [12.321, 10.264, 7.872], [2.006, 11.89, 8.774], [12.152, 5.764, 0.607], [5.549, 9.727, 8.983], [8.842, 11.87, 10.236], [1.193, 11.02, 1.457], [11.201, 12.971, 5.982], [13.935, 0.974, 10.861], [4.319, 7.779, 6.377], [13.556, 2.681, 1.985], [3.083, 13.599, 4.332], [13.365, 4.195, 9.286], [3.93, 10.498, 5.262], [5.079, 4.637, 11.95], [10.594, 5.99, 11.507], [5.006, 6.654, 9.896], [1.089, 3.585, 12.933], [0.425, 13.156, 5.466]]}}, "structure_relaxed_by_dft": {"cubic_cell_side_angstrom": 14.305, "positions_angstrom": {"S": [[13.706, 11.325, 3.505], [12.117, 9.087, 0.646], [5.836, 11.813, 7.471], [2.34, 1.587, 2.758], [13.592, 4.102, 4.11], [13.749, 12.203, 14.128], [11.563, 8.618, 6.014], [0.227, 9.263, 12.118], [13.97, 7.807, 3.368], [6.367, 10.248, 4.456], [12.848, 11.746, 10.369], [9.481, 11.125, 3.299], [3.04, 7.151, 0.277], [6.973, 13.736, 10.5], [2.145, 5.223, 11.606], [0.78, 4.765, 1.081], [10.319, 0.287, 9.839], [3.169, 13.856, 12.122], [6.526, 7.76, 13.6], [11.189, 8.288, 11.099], [8.532, 8.467, 8.258], [11.753, 6.105, 8.492], [3.231, 2.617, 13.772], [9.885, 6.442, 13.951], [3.538, 4.095, 4.975], [10.284, 6.769, 3.066], [13.064, 5.723, 12.774], [4.556, 13.716, 0.971], [11.583, 3.48, 1.007], [7.166, 10.304, 10.929], [2.9, 9.617, 3.157], [1.013, 14.248, 7.818], [7.609, 3.778, 3.584], [12.473, 0.563, 12.74], [6.705, 11.027, 0.876], [9.563, 12.163, 12.526], [6.659, 2.158, 0.38], [5.767, 1.798, 5.85], [3.676, 10.405, 10.284], [7.834, 4.157, 12.103], [9.308, 14.185, 1.241], [6.162, 6.841, 2.844], [3.244, 10.52, 13.807], [10.366, 1.577, 3.752]], "Sb": [[8.296, 9.237, 0.257], [0.981, 10.201, 7.041], [2.41, 0.468, 0.4], [4.87, 12.341, 13.193], [2.702, 6.361, 4.431], [6.356, 1.749, 2.862], [11.97, 2.343, 7.326], [8.357, 4.012, 0.295], [7.862, 1.106, 6.85], [8.082, 6.946, 10.184], [0.998, 12.551, 11.556], [0.541, 6.414, 6.37], [3.945, 3.444, 2.615], [8.338, 6.865, 6.381], [3.456, 0.807, 6.479], [10.481, 1.694, 11.884], [10.599, 12.12, 1.264], [12.652, 13.437, 2.789], [6.031, 5.728, 0.66], [4.731, 2.441, 9.858], [9.344, 3.177, 5.257], [13.479, 7.917, 10.232], [12.413, 10.481, 12.802], [11.204, 6.182, 6.026], [0.026, 2.317, 5.67], [5.124, 4.765, 8.051], [0.158, 8.422, 0.995], [7.308, 12.36, 3.48], [8.756, 12.789, 6.056], [2.782, 7.593, 12.215], [8.203, 8.262, 3.085], [4.562, 9.16, 1.194], [8.02, 4.743, 8.284], [4.556, 13.542, 8.635], [1.253, 4.006, 7.711], [7.521, 1.74, 9.739], [2.293, 7.794, 8.282], [12.621, 14.172, 8.698], [8.347, 14.242, 13.261], [11.775, 8.883, 3.528], [12.716, 10.166, 8.493], [2.187, 12.019, 8.952], [12.067, 5.892, 0.804], [5.709, 9.795, 9.025], [8.857, 12.112, 10.182], [1.091, 11.203, 1.511], [11.235, 14.138, 5.242], [14.137, 0.901, 10.936], [4.414, 7.612, 6.418], [13.762, 2.844, 2.001], [3.02, 13.241, 4.349], [13.087, 4.151, 9.269], [4.025, 10.482, 5.236], [5.329, 4.288, 12.036], [10.837, 5.897, 11.744], [5.169, 6.653, 10.293], [1.032, 3.653, 13.174], [0.517, 12.954, 5.641]]}}, "run_times": ["melt and quench on a learned NEP in LAMMPS, and an anneal on PET-MAD-S 1.6, 6 runs (98 to 102 atoms): 1,175 to 1,272 s each on 4 vCPUs (AMD EPYC).", "r²SCAN+rVV10 relaxation in VASP, 6 runs (98 to 102 atoms): 535 to 1,653 s each on 16 vCPUs (AMD EPYC, Intel Xeon).", "r²SCAN response to a field in VASP, with no result, 2 runs: 93 to 10,488 s each on 16 vCPUs (AMD EPYC).", "r²SCAN+rVV10 elastic constants in VASP, 6 runs (98 to 102 atoms): 758 to 1,712 s each on 16 vCPUs (AMD EPYC, Intel Xeon).", "HSE06 levels in VASP, 4 runs (98 to 102 atoms): 199 to 247 s each on 16 vCPUs (AMD EPYC, Intel Xeon).", "r²SCAN optical spectrum in VASP, 4 runs (98 to 102 atoms): 400 to 826 s each on 16 vCPUs (Intel Xeon).", "r²SCAN response to a field in VASP, 2 runs (102 atoms): 2,632 to 3,773 s each on 16 vCPUs (AMD EPYC).", "r²SCAN+rVV10 force constants in VASP, 2 runs (102 atoms): 522 to 708 s each on 16 vCPUs (AMD EPYC)."]}